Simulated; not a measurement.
{"series": "On NiCl₂(10-14) with one added NiCl₂ unit, one Ni atom takes one H after another", "what_changes": "their number", "about": "These values are gathered from the members' own records, and the series may have further members that aren't given here. A pair of members is compared in the methods that have both. The methods disagree on it if two put it in opposite orders, each by more than any stated margin, and it's otherwise too close to tell if one is within that margin. Signs are counted likewise. A percentage is null where the mean size is within the margin. Agreement between methods doesn't show that they're right.", "quantities": [{"quantity": "the energy to take up the last ligand from its acid, in eV", "methods_and_checks": ["A model of a step in thermal atomic layer etching. Materials and reagents are varied systematically, so this pair needn't be a known or workable etch. Each value is the energy of its equation's right side less the left, so a large positive one is a very unfavourable step. What isn't in square brackets is a gas. Each gas is the one written molecule, though some would condense or form dimers, as those of Al and Ga do strongly. Plane-wave PAW DFT, with no zero-point terms. Learned potentials proposed the structures, r²SCAN+rVV10 converged them, and any other method is a single point on those. RPBE has no dispersion term, so can put a state that dispersion binds, as it does a large adsorbed molecule, far too high. This sort missed our check against the temperatures at which chlorosilanes and TiCl₄ begin to etch fluoride powders, which tests only an order. Over 17 cases, the energy of an atom's whole removal from one flat face in r²SCAN+rVV10 put 28 of 38 like pairs (74%) in the measured order, where the mark was 75% and chance gives 50%. Those cases rest on seven slabs, and no other ligand or sort of surface was tested. With two or more ligands on the atom, one search alone can miss a far lower form. "], "members": [{"member": "1", "note": "[surface] + H₂ → [Ni with 1 H] + HCl. It starts from a rebuilt surface, 0.07 eV below the prepared one in r²SCAN+rVV10, in which the Ni atom has moved 2.9 Å and has 4 Cl as neighbours. In r²SCAN+rVV10 another spin of the surface lies within 0.3 eV, which the other methods didn't calculate and may prefer. With 1 H, the Ni atom has moved 2.5 Å from its place in the rebuilt surface. The Ni ion's spin changes, on which methods differ much. HSE06-D3(BJ), RPBE and rev-vdW-DF2 are less sure here.", "r²SCAN+rVV10": 1.45, "HSE06-D3(BJ)": 1.44, "rev-vdW-DF2": 0.33, "RPBE": 0.07}, {"member": "2", "note": "[Ni with 1 H] + H₂ → [Ni with 2 H] + HCl. It starts from a rebuilt surface, 0.07 eV below the prepared one in r²SCAN+rVV10, in which the Ni atom has moved 2.9 Å and has 4 Cl as neighbours. In r²SCAN+rVV10 another spin of the surface lies within 0.3 eV, which the other methods didn't calculate and may prefer. With 1 H, the Ni atom has moved 2.5 Å from its place in the rebuilt surface. HSE06-D3(BJ), RPBE and rev-vdW-DF2 are less sure here. Its own record lists a doubt.", "r²SCAN+rVV10": 0.66, "HSE06-D3(BJ)": 1.0, "rev-vdW-DF2": 0.73, "RPBE": 0.61}], "agreement": {"margin": 0.03, "all methods but RPBE": {"on_each_member's_sign": {"agree": 2, "disagree": 0}, "on_each_pair's_order": {"agree": 0, "disagree": 1}}, "all methods": {"on_each_member's_sign": {"agree": 2, "disagree": 0}, "on_each_pair's_order": {"agree": 0, "disagree": 1}}, "HSE06-D3(BJ) against r²SCAN+rVV10": {"on_each_member's_sign": {"agree": 2, "disagree": 0}, "on_each_pair's_order": {"agree": 1, "disagree": 0}, "mean_difference": 0.165, "mean_absolute_difference_as_percent_of_the_mean_size": 16.6, "mean_absolute_difference_in_changes_between_members_as_percent_of_their_mean_size": 44.3}, "rev-vdW-DF2 against r²SCAN+rVV10": {"on_each_member's_sign": {"agree": 2, "disagree": 0}, "on_each_pair's_order": {"agree": 0, "disagree": 1}, "mean_difference": -0.525, "mean_absolute_difference_as_percent_of_the_mean_size": 56.4, "mean_absolute_difference_in_changes_between_members_as_percent_of_their_mean_size": 150.6}, "RPBE against r²SCAN+rVV10": {"on_each_member's_sign": {"agree": 2, "disagree": 0}, "on_each_pair's_order": {"agree": 0, "disagree": 1}, "mean_difference": -0.715, "mean_absolute_difference_as_percent_of_the_mean_size": 67.8, "mean_absolute_difference_in_changes_between_members_as_percent_of_their_mean_size": 168.4}}}, {"quantity": "the energy for the atom to leave with its ligands, in eV", "methods_and_checks": ["A model of a step in thermal atomic layer etching. Materials and reagents are varied systematically, so this pair needn't be a known or workable etch. Each value is the energy of its equation's right side less the left, so a large positive one is a very unfavourable step. What isn't in square brackets is a gas. Each gas is the one written molecule, though some would condense or form dimers, as those of Al and Ga do strongly. Plane-wave PAW DFT, with no zero-point terms. Learned potentials proposed the structures, r²SCAN+rVV10 converged them, and any other method is a single point on those. RPBE has no dispersion term, so can put a state that dispersion binds, as it does a large adsorbed molecule, far too high. This sort missed our check against the temperatures at which chlorosilanes and TiCl₄ begin to etch fluoride powders, which tests only an order. Over 17 cases, the energy of an atom's whole removal from one flat face in r²SCAN+rVV10 put 28 of 38 like pairs (74%) in the measured order, where the mark was 75% and chance gives 50%. Those cases rest on seven slabs, and no other ligand or sort of surface was tested. With two or more ligands on the atom, one search alone can miss a far lower form. "], "members": [{"member": "1", "note": "[Ni with 1 H] → [vacancy] + NiHCl. It starts from a rebuilt surface, 0.07 eV below the prepared one in r²SCAN+rVV10, in which the Ni atom has moved 2.9 Å and has 4 Cl as neighbours. In r²SCAN+rVV10 another spin of the surface lies within 0.3 eV, which the other methods didn't calculate and may prefer. With 1 H, the Ni atom has moved 2.5 Å from its place in the rebuilt surface. The Ni ion's spin changes, on which methods differ much. HSE06-D3(BJ) and rev-vdW-DF2 are less sure here.", "r²SCAN+rVV10": 1.66, "HSE06-D3(BJ)": 1.44, "rev-vdW-DF2": 2.33, "RPBE": 1.56}, {"member": "2", "note": "[Ni with 2 H] → [vacancy] + NiH₂. It starts from a rebuilt surface, 0.07 eV below the prepared one in r²SCAN+rVV10, in which the Ni atom has moved 2.9 Å and has 4 Cl as neighbours. In r²SCAN+rVV10 another spin of the surface lies within 0.3 eV, which the other methods didn't calculate and may prefer. In r²SCAN+rVV10 another spin of NiH₂ lies within 0.3 eV, which the other methods didn't calculate and may prefer. RPBE and rev-vdW-DF2 are less sure here. Its own record lists a doubt.", "r²SCAN+rVV10": 2.52, "rev-vdW-DF2": 3.01, "RPBE": 2.29}]}, {"quantity": "the energy of the whole removal from this site, in eV", "methods_and_checks": ["A model of a step in thermal atomic layer etching. Materials and reagents are varied systematically, so this pair needn't be a known or workable etch. Each value is the energy of its equation's right side less the left, so a large positive one is a very unfavourable step. What isn't in square brackets is a gas. Each gas is the one written molecule, though some would condense or form dimers, as those of Al and Ga do strongly. Plane-wave PAW DFT, with no zero-point terms. Learned potentials proposed the structures, r²SCAN+rVV10 converged them, and any other method is a single point on those. RPBE has no dispersion term, so can put a state that dispersion binds, as it does a large adsorbed molecule, far too high. This sort missed our check against the temperatures at which chlorosilanes and TiCl₄ begin to etch fluoride powders, which tests only an order. Over 17 cases, the energy of an atom's whole removal from one flat face in r²SCAN+rVV10 put 28 of 38 like pairs (74%) in the measured order, where the mark was 75% and chance gives 50%. Those cases rest on seven slabs, and no other ligand or sort of surface was tested. With two or more ligands on the atom, one search alone can miss a far lower form. "], "members": [{"member": "1", "note": "[surface] + H₂ → [vacancy] + NiHCl + HCl. It starts from a rebuilt surface, 0.07 eV below the prepared one in r²SCAN+rVV10, in which the Ni atom has moved 2.9 Å and has 4 Cl as neighbours. RPBE and rev-vdW-DF2 are less sure here.", "r²SCAN+rVV10": 3.11, "HSE06-D3(BJ)": 2.88, "rev-vdW-DF2": 2.66, "RPBE": 1.63, "ωB97M-V": 2.9}, {"member": "2", "note": "[surface] + 2 H₂ → [vacancy] + NiH₂ + 2 HCl. It starts from a rebuilt surface, 0.07 eV below the prepared one in r²SCAN+rVV10, in which the Ni atom has moved 2.9 Å and has 4 Cl as neighbours. In r²SCAN+rVV10 another spin of NiH₂ lies within 0.3 eV, which the other methods didn't calculate and may prefer. RPBE and rev-vdW-DF2 are less sure here. Its own record lists a doubt.", "r²SCAN+rVV10": 4.63, "HSE06-D3(BJ)": 4.31, "rev-vdW-DF2": 4.07, "RPBE": 2.97, "ωB97M-V": 4.32}], "agreement": {"margin": 0.03, "all methods but RPBE": {"on_each_member's_sign": {"agree": 2, "disagree": 0}, "on_each_pair's_order": {"agree": 1, "disagree": 0}}, "all methods": {"on_each_member's_sign": {"agree": 2, "disagree": 0}, "on_each_pair's_order": {"agree": 1, "disagree": 0}}, "HSE06-D3(BJ) against r²SCAN+rVV10": {"on_each_member's_sign": {"agree": 2, "disagree": 0}, "on_each_pair's_order": {"agree": 1, "disagree": 0}, "mean_difference": -0.275, "mean_absolute_difference_as_percent_of_the_mean_size": 7.1, "mean_absolute_difference_in_changes_between_members_as_percent_of_their_mean_size": 5.9}, "rev-vdW-DF2 against r²SCAN+rVV10": {"on_each_member's_sign": {"agree": 2, "disagree": 0}, "on_each_pair's_order": {"agree": 1, "disagree": 0}, "mean_difference": -0.505, "mean_absolute_difference_as_percent_of_the_mean_size": 13.0, "mean_absolute_difference_in_changes_between_members_as_percent_of_their_mean_size": 7.2}, "ωB97M-V against r²SCAN+rVV10": {"on_each_member's_sign": {"agree": 2, "disagree": 0}, "on_each_pair's_order": {"agree": 1, "disagree": 0}, "mean_difference": -0.26, "mean_absolute_difference_as_percent_of_the_mean_size": 6.7, "mean_absolute_difference_in_changes_between_members_as_percent_of_their_mean_size": 6.6}, "RPBE against r²SCAN+rVV10": {"on_each_member's_sign": {"agree": 2, "disagree": 0}, "on_each_pair's_order": {"agree": 1, "disagree": 0}, "mean_difference": -1.57, "mean_absolute_difference_as_percent_of_the_mean_size": 40.6, "mean_absolute_difference_in_changes_between_members_as_percent_of_their_mean_size": 11.8}}}, {"quantity": "the energy of the whole removal from the bulk crystal, in eV", "methods_and_checks": ["A model of a step in thermal atomic layer etching. Materials and reagents are varied systematically, so this pair needn't be a known or workable etch. Each value is the energy of its equation's right side less the left, so a large positive one is a very unfavourable step. What isn't in square brackets is a gas. Each gas is the one written molecule, though some would condense or form dimers, as those of Al and Ga do strongly. Plane-wave PAW DFT, with no zero-point terms. Learned potentials proposed the structures, r²SCAN+rVV10 converged them, and any other method is a single point on those. RPBE has no dispersion term, so can put a state that dispersion binds, as it does a large adsorbed molecule, far too high. This sort missed our check against the temperatures at which chlorosilanes and TiCl₄ begin to etch fluoride powders, which tests only an order. Over 17 cases, the energy of an atom's whole removal from one flat face in r²SCAN+rVV10 put 28 of 38 like pairs (74%) in the measured order, where the mark was 75% and chance gives 50%. Those cases rest on seven slabs, and no other ligand or sort of surface was tested. With two or more ligands on the atom, one search alone can miss a far lower form. "], "members": [{"member": "1", "note": "[Ni's share of the crystal] + H₂ → NiHCl + HCl.", "r²SCAN+rVV10": 4.18, "HSE06-D3(BJ)": 4.0, "rev-vdW-DF2": 3.66, "RPBE": 2.39, "ωB97M-V": 4.03}, {"member": "2", "note": "[Ni's share of the crystal] + 2 H₂ → NiH₂ + 2 HCl. In r²SCAN+rVV10 another spin of NiH₂ lies within 0.3 eV, which the other methods didn't calculate and may prefer. Its own record lists a doubt.", "r²SCAN+rVV10": 5.7, "HSE06-D3(BJ)": 5.43, "rev-vdW-DF2": 5.07, "RPBE": 3.73, "ωB97M-V": 5.45}], "agreement": {"margin": 0.03, "all methods but RPBE": {"on_each_member's_sign": {"agree": 2, "disagree": 0}, "on_each_pair's_order": {"agree": 1, "disagree": 0}}, "all methods": {"on_each_member's_sign": {"agree": 2, "disagree": 0}, "on_each_pair's_order": {"agree": 1, "disagree": 0}}, "HSE06-D3(BJ) against r²SCAN+rVV10": {"on_each_member's_sign": {"agree": 2, "disagree": 0}, "on_each_pair's_order": {"agree": 1, "disagree": 0}, "mean_difference": -0.225, "mean_absolute_difference_as_percent_of_the_mean_size": 4.6, "mean_absolute_difference_in_changes_between_members_as_percent_of_their_mean_size": 5.9}, "rev-vdW-DF2 against r²SCAN+rVV10": {"on_each_member's_sign": {"agree": 2, "disagree": 0}, "on_each_pair's_order": {"agree": 1, "disagree": 0}, "mean_difference": -0.575, "mean_absolute_difference_as_percent_of_the_mean_size": 11.6, "mean_absolute_difference_in_changes_between_members_as_percent_of_their_mean_size": 7.2}, "ωB97M-V against r²SCAN+rVV10": {"on_each_member's_sign": {"agree": 2, "disagree": 0}, "on_each_pair's_order": {"agree": 1, "disagree": 0}, "mean_difference": -0.2, "mean_absolute_difference_as_percent_of_the_mean_size": 4.0, "mean_absolute_difference_in_changes_between_members_as_percent_of_their_mean_size": 6.6}, "RPBE against r²SCAN+rVV10": {"on_each_member's_sign": {"agree": 2, "disagree": 0}, "on_each_pair's_order": {"agree": 1, "disagree": 0}, "mean_difference": -1.88, "mean_absolute_difference_as_percent_of_the_mean_size": 38.1, "mean_absolute_difference_in_changes_between_members_as_percent_of_their_mean_size": 11.8}}}]}